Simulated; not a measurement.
{"material": "amorphous Ti₉₁Ge₉ oxide", "family": "optical oxide films and glasses", "design": {"base": "Ti", "second": "Ge", "second_percent": 9, "third": null, "third_percent": 0, "fourth": null, "fourth_percent": 0}, "nominal_atomic_percent": {"Ge": 3.0, "O": 66.67, "Ti": 30.33}, "method": "One cell of this glass, which learned potentials quenched from the melt and DFT then relaxed. One cell's values scatter about the glass's. Springs kept the hot anions from pairing. So fast a quench leaves more disorder than a real glass has, and the composition may really crystallise or unmix. VASP then calculated the cells in r²SCAN+rVV10 at one k-point, without spin. A cell counts as relaxed if no force is over 0.15 eV/Å. A learned potential proposes how the ions follow a strain or a field, and directions in which it slides are pinned. That can leave one cell's modulus a fifth too high. The moduli are Voigt's averages, an upper bound. Neighbours are counted within 1.32 times the cation's usual distance to its three nearest anions, and their means are over the cations. The mean bond length averages each kind of bond's median. The formation energy is from the elements' crystals and molecules, whose runs had their own cutoff and k-meshes, with no correction. The electrons' responses are plain r²SCAN's. The spectrum is of independent electrons on a finer mesh, with the empty bands raised by HSE06's shift. Tauc's line is fitted where α is 30,000 to 200,000 per cm, and no gap is given where it ends well below the cells' lowest transitions. The index is at 633 nm, from ε∞ in a finite field, with that spectrum's dispersion.", "check_against_measurements": {"summary": "Against measurements on dense films and bulk glasses of oxides and oxynitrides, this method's mean error, and its root-mean-square error in a change, were: density 1% low and 5% (45 cases); Young's modulus 18% low and 21% (29 cases); index 1% high and 3% (34 cases); dielectric constant κ 3% low and 37% (76 cases); Tauc gap 13% low and 23% (31 cases, and 1 with no value). Over amorphous materials of all sorts, they were 1% high and 2% for 50 bond lengths, and 1% high and 13% for 53 coordination numbers. No formation energy or thermal conductivity was compared.", "properties": {"density": {"bar": "met", "least_change_taken_as_resolved": "12%"}, "Young's modulus": {"bar": "missed, with an error in a change of 21% (23% among films), against a bar of 11% and 64% for predicting no change", "least_change_taken_as_resolved": "26%"}, "refractive index": {"bar": "missed, with an error in a change of 4.1% among films, against a bar of 3.5% and 19% for predicting no change", "least_change_taken_as_resolved": "7%"}, "dielectric constant κ": {"bar": "missed, with an error in a change of 37% (45% among films), against a bar of 15% and 90% for predicting no change", "least_change_taken_as_resolved": "57%"}, "Tauc gap": {"bar": "missed, with an error in a change of 23%, against a bar of 9% and 39% for predicting no change", "least_change_taken_as_resolved": "26%"}, "mean bond length": {"bar": "missed, with an error in a change of 2.7% among films, against a bar of 2% and 22% for predicting no change", "least_change_taken_as_resolved": "4%"}, "mean coordination number": {"bar": "missed, with an error in a change of 13% (15% among films), against a bar of 10% and 69% for predicting no change", "least_change_taken_as_resolved": "17%"}}}, "atoms_in_the_cell": {"Ge": 3, "O": 66, "Ti": 30}, "density_g_per_cm3": 4.138, "youngs_modulus_gpa": 128.698, "mean_coordination": 5.697, "mean_bond_length_angstrom": 1.951, "formation_energy_ev_per_atom": -3.128, "static_dielectric_constant": 32.799, "refractive_index": 2.441, "tauc_gap_ev": 3.801, "bulk_modulus_gpa": 100.866, "shear_modulus_gpa": 49.986, "electronic_dielectric_constant": 5.588, "hse06_gap_between_levels_at_gamma_ev": 3.9, "failures": [], "structure_from_the_learned_potential": {"cubic_cell_side_angstrom": 10.273, "positions_angstrom": {"Ge": [[9.459, 7.75, 3.432], [8.293, 4.916, 3.995], [5.454, 1.589, 5.472]], "O": [[4.918, 3.049, 8.882], [2.702, 9.966, 9.211], [8.897, 0.976, 5.787], [3.792, 8.821, 1.028], [9.764, 5.134, 6.678], [0.92, 8.193, 0.547], [0.711, 0.195, 7.587], [9.301, 1.06, 3.146], [2.405, 4.918, 6.868], [2.919, 6.745, 1.962], [1.452, 2.109, 3.324], [4.597, 0.54, 7.818], [5.282, 8.358, 9.298], [6.609, 2.209, 6.661], [5.968, 2.359, 3.96], [0.865, 2.64, 6.196], [1.1, 7.176, 6.434], [3.194, 7.314, 8.445], [1.692, 5.17, 4.31], [4.79, 4.792, 3.938], [9.542, 3.589, 4.442], [8.734, 7.988, 1.837], [9.126, 9.601, 10.164], [3.111, 9.108, 3.638], [0.855, 8.11, 3.427], [5.481, 9.284, 3.22], [2.894, 8.876, 6.414], [9.702, 2.731, 1.12], [9.173, 2.541, 8.064], [7.77, 3.994, 2.574], [3.958, 0.594, 5.11], [2.617, 2.525, 8.068], [8.118, 8.762, 4.026], [1.694, 0.05, 1.916], [7.609, 3.826, 10.145], [5.319, 8.236, 6.861], [4.304, 2.988, 5.985], [7.688, 7.729, 9.38], [5.571, 6.831, 1.533], [3.773, 6.867, 4.986], [5.821, 5.897, 9.625], [5.017, 5.566, 7.037], [6.2, 10.112, 5.446], [6.15, 7.59, 4.719], [2.417, 2.462, 0.605], [9.424, 8.513, 6.055], [3.354, 5.402, 10.052], [7.635, 7.028, 6.943], [7.642, 9.698, 7.636], [6.918, 1.559, 1.446], [0.6, 5.103, 1.088], [9.591, 5.969, 8.993], [5.517, 3.787, 1.305], [0.839, 3.797, 9.298], [4.862, 1.09, 0.206], [7.205, 1.207, 9.21], [8.505, 5.862, 0.775], [7.132, 4.846, 5.299], [4.021, 1.364, 2.61], [1.095, 0.16, 4.927], [6.575, 9.3, 1.094], [7.208, 6.182, 2.974], [0.594, 1.142, 9.824], [0.033, 8.183, 8.512], [9.488, 6.186, 4.219], [3.092, 4.128, 2.327]], "Ti": [[3.653, 1.4, 9.099], [1.032, 1.704, 1.49], [6.209, 7.022, 8.268], [9.552, 4.407, 10.177], [9.589, 6.841, 7.274], [2.629, 0.643, 3.736], [10.118, 1.682, 4.718], [6.285, 2.546, 10.12], [4.928, 10.13, 1.592], [6.807, 8.055, 2.668], [0.701, 4.375, 5.639], [0.89, 9.213, 6.28], [3.999, 9.075, 7.994], [9.344, 7.47, 10.253], [2.166, 4.365, 0.584], [2.847, 6.732, 6.748], [6.827, 5.309, 1.219], [4.282, 6.983, 0.204], [3.124, 5.652, 3.447], [4.744, 3.159, 2.801], [4.569, 8.899, 4.936], [8.308, 2.243, 2.243], [0.814, 9.631, 9.416], [7.441, 9.621, 9.666], [3.933, 3.853, 7.43], [5.639, 5.834, 5.272], [7.949, 1.332, 7.371], [2.031, 8.419, 2.034], [7.461, 8.769, 5.942], [0.661, 2.234, 8.206]]}}, "structure_relaxed_by_dft": {"cubic_cell_side_angstrom": 10.283, "positions_angstrom": {"Ge": [[9.478, 7.748, 3.437], [8.29, 4.906, 3.991], [5.446, 1.584, 5.508]], "O": [[4.914, 3.066, 8.894], [2.709, 9.962, 9.223], [8.898, 0.958, 5.817], [3.812, 8.848, 1.038], [9.783, 5.139, 6.693], [0.921, 8.192, 0.544], [0.732, 0.194, 7.59], [9.246, 1.087, 3.173], [2.419, 4.934, 6.894], [2.931, 6.759, 1.951], [1.446, 2.109, 3.322], [4.588, 0.55, 7.811], [5.306, 8.378, 9.303], [6.62, 2.218, 6.686], [5.937, 2.374, 3.989], [0.86, 2.638, 6.185], [1.11, 7.189, 6.468], [3.23, 7.312, 8.475], [1.702, 5.182, 4.327], [4.788, 4.819, 3.924], [9.551, 3.592, 4.466], [8.738, 7.971, 1.838], [9.145, 9.628, 10.189], [3.104, 9.114, 3.637], [0.867, 8.11, 3.412], [5.483, 9.28, 3.218], [2.908, 8.887, 6.434], [9.748, 2.706, 1.101], [9.184, 2.543, 8.086], [7.802, 3.972, 2.557], [3.945, 0.594, 5.106], [2.615, 2.531, 8.068], [8.129, 8.755, 4.033], [1.691, 0.055, 1.9], [7.64, 3.759, 10.177], [5.309, 8.242, 6.859], [4.3, 2.995, 6.003], [7.715, 7.748, 9.391], [5.59, 6.861, 1.514], [3.774, 6.887, 4.989], [5.862, 5.898, 9.63], [5.02, 5.587, 7.042], [6.193, 10.118, 5.453], [6.168, 7.592, 4.718], [2.458, 2.478, 0.576], [9.45, 8.515, 6.06], [3.377, 5.408, 10.078], [7.646, 7.056, 6.956], [7.661, 9.712, 7.642], [6.836, 1.559, 1.486], [0.591, 5.1, 1.112], [9.649, 5.985, 9.007], [5.512, 3.81, 1.305], [0.838, 3.814, 9.307], [4.847, 1.073, 0.173], [7.198, 1.197, 9.236], [8.49, 5.854, 0.729], [7.134, 4.857, 5.306], [4.008, 1.369, 2.597], [1.082, 0.155, 4.919], [6.599, 9.308, 1.096], [7.189, 6.161, 2.971], [0.625, 1.161, 9.807], [0.005, 8.217, 8.52], [9.497, 6.175, 4.213], [3.092, 4.142, 2.33]], "Ti": [[3.624, 1.39, 9.105], [1.08, 1.73, 1.482], [6.217, 7.03, 8.271], [9.569, 4.403, 10.199], [9.604, 6.846, 7.287], [2.621, 0.632, 3.743], [10.101, 1.667, 4.731], [6.264, 2.544, 10.137], [4.969, 10.166, 1.601], [6.817, 8.047, 2.671], [0.676, 4.374, 5.621], [0.91, 9.216, 6.283], [4.006, 9.094, 8.011], [9.369, 7.469, 10.268], [2.174, 4.381, 0.6], [2.865, 6.733, 6.768], [6.816, 5.31, 1.211], [4.276, 7.011, 0.202], [3.127, 5.678, 3.453], [4.744, 3.155, 2.81], [4.586, 8.899, 4.94], [8.306, 2.227, 2.178], [0.782, 9.652, 9.426], [7.451, 9.619, 9.677], [3.933, 3.862, 7.452], [5.632, 5.84, 5.281], [7.954, 1.342, 7.405], [2.043, 8.447, 2.023], [7.487, 8.782, 5.953], [0.67, 2.246, 8.196]]}}, "run_times": ["melt and quench on the learned potential PET-MAD-S 1.6 (with VASP's single points, to correct its pressure), 6 runs (99 atoms): 4,262 to 7,811 s each on 4 vCPUs (AMD EPYC, Intel Xeon).", "r²SCAN+rVV10 relaxation in VASP, 6 runs (99 atoms): 812 to 11,226 s each on 16 vCPUs (AMD EPYC, Intel Xeon).", "r²SCAN response to a field in VASP, 4 runs (99 atoms): 1,105 to 2,639 s each on 16 vCPUs (AMD EPYC, Intel Xeon).", "r²SCAN+rVV10 force constants in VASP, 4 runs (99 atoms): 1,087 to 4,102 s each on 16 vCPUs (AMD EPYC, Intel Xeon).", "r²SCAN+rVV10 elastic constants in VASP, 6 runs (99 atoms): 2,260 to 7,213 s each on 16 vCPUs (AMD EPYC).", "HSE06 levels in VASP, 4 runs (99 atoms): 214 to 379 s each on 16 vCPUs (AMD EPYC).", "r²SCAN optical spectrum in VASP, 4 runs (99 atoms): 500 to 1,269 s each on 16 vCPUs (AMD EPYC)."]}